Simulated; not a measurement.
{"material": "Hf₅Sn₃ on Ga₂AsSb(110)", "family": "metallic compounds on III–V and II–VI semiconductors", "design": {"semiconductor": "Ga2AsSb", "face": "(110)", "contact": "Hf5Sn3"}, "name": "Hf₅Sn₃ on Ga₂AsSb(110)", "semiconductor": "Ga2AsSb", "semiconductor_face": "(110)", "contact": "Hf5Sn3", "contact_structure": "relaxed from COD 1523285", "contact_space_group": "P6_3/mcm", "spin": "none, so any magnetic order is left out", "terminating_element": null, "segregated_element": null, "method": "Periodic cells of alternating semiconductor and contact, each with two interfaces and its own orientation of the contact, which takes the strain. The learned potential PET-MAD chose each cell's endings and arrangement. Our DFT code then relaxed all but the semiconductor's middle in r²SCAN (with that build's own PAW datasets, at 480 eV). That build's own runs of the bulk crystals set its energies and levels against tables of the crystals' lattices, energies of formation and HSE06 band edges. Those tables and the comparison with measurements were made beforehand, with older builds of our DFT code. A barrier joins r²SCAN's Fermi level to the bulk's HSE06 band edges through the electrostatic potential in that middle, with spin–orbit coupling in the valence edge. It and the interface energy are means of the cell's two interfaces. The interface energy is against the bulk semiconductor and the strained contact, whose strain energy is the learned potential's, at the chemical potentials given, which are in the middle of any range that is left free, and against the pure element for any added atoms. That with no reservoir has each cell at the potentials that favour it least, of those that the two crystals allow with the difference between the two mixed elements held as given. A relaxation has settled once its forces are under 0.12 eV/Å and the next step promises under 0.03 eV, or once they are under 0.35 eV/Å and two steps have gained under 0.03 eV.", "check_against_measurements": {"summary": "This method failed its comparison with measurements on such contacts. Against 47 published barriers of cleanly laid contacts on III–V crystals, nearly all pure metals and two on an antimony-covered face, it was 0.30 eV off (root mean square), and 0.19 eV too low on average. The difference between two contacts on one crystal was 0.22 eV off, which is worse than the 0.17 eV of predicting none, though the difference between two semiconductors under one metal did beat that. These compounds, the ordered alloys and interface energies are unchecked. So these values are this method's, and aren't known to be a real contact's.", "properties": {}}, "notes": ["with one cell, the barrier is that of the arrangement found, and another search could give a different one", "arsenic's chemical potential is against its layers as r²SCAN relaxed them, which lie much further apart than in grey arsenic", "every interface is clean and at 0 K; the search lets the outer 3 to 4 Å of each crystal mix, which for a reactive metal can take up most or all of the contact, as that may be only 11 Å thick", "the search is short and can miss the lowest arrangement, and the barriers have no image lowering or band bending", "the k-mesh is shifted to leave out the zone's centre, so states at a band's very edge aren't sampled; a negative barrier means that the Fermi level lies in the band, and its size is rough", "VASP supplied the band edges' small steps from the k-mesh to the true extrema, and the spin–orbit shift", "the two mixed elements' chemical potentials differ as the energies of formation of GaAs and GaSb do, or as nearly as the contact allows", "Ga₂AsSb is an ordered crystal, which stands for the alloy with equal parts", "a parent compound's calculated gap is 0.2 to 0.4 eV too narrow, so this crystal's is probably narrower than the real alloy's"], "caution": "Some of these results are doubtful; see the notes after them.", "electron_barrier_eV": 0.4, "hole_barrier_eV": 0.01, "hse06_band_gap_eV": 0.41, "interface_energy_J_per_m2": 0.32, "interface_energy_with_no_reservoir_J_per_m2": null, "values_are": "means over the cells", "cells_without_a_result": 0, "barrier_standard_error_eV": 0.39, "barrier_standard_error_is": "from the difference between a cell's two interfaces", "chemical_potentials_against_the_elements_eV": {"Ga": -0.2, "As": -0.63, "Sb": -0.2, "Hf": -0.38, "Sn": -0.64}, "cells": [{"contact_face": "(10-10)", "contact_strains_percent": [3.5, -0.7], "area_angstrom2": 49.3, "formula": "As12Ga22Hf31Sb12Sn16", "electron_barrier_eV": 0.4, "hole_barrier_eV": 0.01, "interface_energy_J_per_m2": 0.32, "rough_electron_barriers_at_the_semiconductors_upper_and_lower_faces_from_the_field_in_its_middle_eV": [0.78, 0.01], "depth_of_the_deepest_atom_whose_bonding_differs_from_the_bulks_angstrom": 6.3, "k_mesh": [4, 4, 1], "largest_force_eV_per_angstrom": 0.053, "relaxation_settled": true, "thickest_mixed_layer_angstrom": 0.2, "contact_atoms": 47, "contact_atoms_over_3.6_angstrom_from_the_semiconductors": 34, "structure_from_the_learned_potential": {"lattice_angstrom": [[0.0, 5.905, 0.0], [-8.351, 0.0, 0.0], [0.645, -2.686, 44.545]], "species": ["Hf", "Hf", "Sn", "Sn", "Sn", "Sn", "Hf", "Hf", "Hf", "Hf", "Hf", "Ga", "Ga", "Sb", "Sb", "As", "As", "Ga", "Ga", "Ga", "Ga", "Sb", "Sb", "As", "Ga", "As", "Ga", "Ga", "Sb", "Ga", "Sb", "As", "Ga", "As", "Ga", "Ga", "Sb", "Ga", "Sb", "As", "Ga", "As", "Ga", "Ga", "Sb", "Ga", "Sb", "As", "As", "Ga", "Ga", "Ga", "Ga", "Sb", "Sb", "Hf", "As", "Hf", "As", "Hf", "Hf", "Hf", "Hf", "Sn", "Sn", "Sn", "Sn", "Hf", "Hf", "Hf", "Hf", "Hf", "Sn", "Sn", "Hf", "Hf", "Hf", "Hf", "Hf", "Sn", "Sn", "Sn", "Sn", "Hf", "Hf", "Hf", "Hf", "Hf", "Sn", "Sn", "Hf", "Hf", "Hf"], "cartesian_positions_angstrom": [[-5.441, 3.781, -16.696], [-5.453, 0.835, -16.668], [-8.023, 5.237, -16.262], [-2.848, 2.298, -16.219], [-3.75, 5.238, -14.746], [-7.094, 2.326, -14.657], [-1.24, 0.781, -14.156], [-1.259, 3.776, -14.076], [-6.474, 5.317, -13.799], [-4.329, 2.291, -13.679], [-3.4, 5.217, -11.888], [-8.41, 5.274, -11.78], [-6.161, 3.499, -11.921], [-2.115, 2.115, -11.754], [-5.82, 0.884, -11.357], [-4.101, 4.439, -9.378], [-0.015, 4.508, -9.362], [-6.277, 3.086, -9.411], [-2.038, 3.105, -9.29], [-4.183, 5.793, -7.304], [-8.347, 5.825, -7.274], [-6.26, 1.489, -7.326], [-2.09, 1.448, -7.299], [-4.176, 4.429, -5.22], [-6.264, 3.055, -5.22], [-8.351, 4.429, -5.22], [-2.088, 3.055, -5.22], [-4.176, 5.803, -3.132], [-6.264, 1.476, -3.132], [-8.351, 5.803, -3.132], [-2.088, 1.476, -3.132], [-4.176, 4.429, -1.044], [-6.264, 3.055, -1.044], [-8.351, 4.429, -1.044], [-2.088, 3.055, -1.044], [-4.176, 5.803, 1.044], [-6.264, 1.476, 1.044], [-8.351, 5.803, 1.044], [-2.088, 1.476, 1.044], [-4.176, 4.429, 3.132], [-6.264, 3.055, 3.132], [-8.351, 4.429, 3.132], [-2.088, 3.055, 3.132], [-4.176, 5.803, 5.22], [-6.264, 1.476, 5.22], [-8.351, 5.803, 5.22], [-2.088, 1.476, 5.22], [-4.0, 4.001, 6.924], [-8.011, 4.712, 7.412], [-3.932, -0.237, 8.652], [-6.217, 2.946, 7.501], [-7.096, 0.772, 8.697], [-1.804, 3.98, 8.566], [-1.222, 1.518, 9.624], [-5.828, 5.442, 10.867], [-6.789, 2.525, 10.935], [-0.592, 4.128, 10.948], [-2.826, 5.546, 11.06], [-4.033, 2.614, 11.141], [-1.821, 2.459, 12.708], [-7.963, 5.584, 12.949], [-4.887, 1.083, 13.342], [-4.889, 4.026, 13.378], [-7.424, 2.583, 13.802], [-2.365, 5.48, 13.918], [-3.21, 2.552, 15.374], [-6.437, 5.513, 15.429], [-0.649, 1.083, 15.836], [-0.648, 4.04, 15.837], [-3.814, 5.512, 16.534], [-5.878, 2.55, 16.438], [-6.879, 5.531, 18.244], [-1.529, 5.516, 18.253], [-8.094, 2.571, 18.247], [-2.746, 2.555, 18.216], [-3.775, 5.533, 20.034], [-5.841, 2.576, 20.023], [-0.627, 4.05, 20.658], [-0.631, 1.098, 20.657], [-3.164, 2.578, 21.056], [-6.446, 5.53, 21.076], [-2.261, 5.53, 22.642], [-7.336, 2.579, 22.633], [-4.798, 1.102, 23.04], [-4.795, 4.052, 23.035], [-7.942, 5.532, 23.683], [-1.663, 2.574, 23.669], [-2.681, 5.543, 25.485], [-5.682, 5.52, 25.446], [-3.91, 2.587, 25.45], [-6.911, 2.563, 25.469], [-7.926, 5.518, 27.2], [-1.644, 2.562, 27.19]]}, "structure_relaxed_in_r2scan": {"lattice_angstrom": [[0.0, 5.905, 0.0], [-8.351, 0.0, 0.0], [0.643, -2.66, 44.605]], "species": ["Hf", "Hf", "Sn", "Sn", "Sn", "Sn", "Hf", "Hf", "Hf", "Hf", "Hf", "Ga", "Ga", "Sb", "Sb", "As", "As", "Ga", "Ga", "Ga", "Ga", "Sb", "Sb", "As", "Ga", "As", "Ga", "Ga", "Sb", "Ga", "Sb", "As", "Ga", "As", "Ga", "Ga", "Sb", "Ga", "Sb", "As", "Ga", "As", "Ga", "Ga", "Sb", "Ga", "Sb", "As", "As", "Ga", "Ga", "Ga", "Ga", "Sb", "Sb", "Hf", "As", "Hf", "As", "Hf", "Hf", "Hf", "Hf", "Sn", "Sn", "Sn", "Sn", "Hf", "Hf", "Hf", "Hf", "Hf", "Sn", "Sn", "Hf", "Hf", "Hf", "Hf", "Hf", "Sn", "Sn", "Sn", "Sn", "Hf", "Hf", "Hf", "Hf", "Hf", "Sn", "Sn", "Hf", "Hf", "Hf"], "cartesian_positions_angstrom": [[-5.454, 3.754, -16.715], [-5.467, 0.821, -16.671], [-8.025, 5.206, -16.264], [-2.85, 2.275, -16.254], [-3.719, 5.207, -14.833], [-7.114, 2.324, -14.677], [-1.231, 0.742, -14.134], [-1.291, 3.73, -14.055], [-6.438, 5.363, -13.803], [-4.307, 2.238, -13.727], [-3.333, 5.2, -11.957], [-8.497, 5.248, -11.85], [-6.017, 3.54, -11.904], [-2.058, 2.106, -11.749], [-5.719, 0.908, -11.379], [-4.092, 4.423, -9.405], [-0.075, 4.519, -9.373], [-6.323, 3.137, -9.4], [-2.059, 3.046, -9.267], [-4.197, 5.783, -7.315], [-8.352, 5.822, -7.268], [-6.271, 1.498, -7.351], [-2.099, 1.426, -7.266], [-4.176, 4.429, -5.22], [-6.264, 3.055, -5.22], [-8.351, 4.429, -5.22], [-2.088, 3.055, -5.22], [-4.176, 5.803, -3.132], [-6.264, 1.476, -3.132], [-8.351, 5.803, -3.132], [-2.088, 1.476, -3.132], [-4.176, 4.429, -1.044], [-6.264, 3.055, -1.044], [-8.351, 4.429, -1.044], [-2.088, 3.055, -1.044], [-4.176, 5.803, 1.044], [-6.264, 1.476, 1.044], [-8.351, 5.803, 1.044], [-2.088, 1.476, 1.044], [-4.176, 4.429, 3.132], [-6.264, 3.055, 3.132], [-8.351, 4.429, 3.132], [-2.088, 3.055, 3.132], [-4.176, 5.803, 5.22], [-6.264, 1.476, 5.22], [-8.351, 5.803, 5.22], [-2.088, 1.476, 5.22], [-3.984, 4.011, 6.906], [-8.019, 4.726, 7.413], [-3.967, -0.137, 8.626], [-6.199, 2.98, 7.498], [-7.029, 0.771, 8.644], [-1.856, 4.064, 8.594], [-1.26, 1.547, 9.435], [-5.768, 5.38, 10.873], [-6.782, 2.486, 10.966], [-0.583, 4.045, 10.961], [-2.74, 5.617, 11.025], [-4.019, 2.499, 11.137], [-1.788, 2.412, 12.687], [-7.967, 5.633, 12.876], [-4.905, 1.046, 13.344], [-4.843, 3.992, 13.347], [-7.395, 2.583, 13.847], [-2.361, 5.47, 13.916], [-3.206, 2.51, 15.352], [-6.461, 5.483, 15.4], [-0.652, 1.065, 15.806], [-0.671, 4.024, 15.833], [-3.828, 5.465, 16.531], [-5.865, 2.534, 16.467], [-6.874, 5.504, 18.245], [-1.517, 5.501, 18.244], [-8.133, 2.55, 18.234], [-2.768, 2.546, 18.218], [-3.772, 5.545, 20.028], [-5.854, 2.564, 20.006], [-0.62, 4.038, 20.666], [-0.637, 1.084, 20.659], [-3.165, 2.577, 21.076], [-6.45, 5.528, 21.094], [-2.27, 5.516, 22.638], [-7.328, 2.557, 22.632], [-4.792, 1.093, 23.065], [-4.806, 4.047, 23.056], [-7.936, 5.508, 23.701], [-1.669, 2.561, 23.686], [-2.664, 5.55, 25.498], [-5.655, 5.516, 25.474], [-3.936, 2.593, 25.481], [-6.924, 2.55, 25.495], [-7.926, 5.517, 27.203], [-1.617, 2.582, 27.17]]}}], "notes_on_the_results": {"why_null": "Values of interface_energy_with_no_reservoir_J_per_m2 that aren't known to be sound are left out.", "notes": ["in cell 1 the two interfaces together are rich in the semiconductor's anions, as the search could choose among a face's endings and add atoms; a real contact with fewer to draw on could have another barrier", "at electron barriers under 0.19 eV the Fermi level is inside r²SCAN's own conduction band, whose electrons may hold the barrier up", "at hole barriers under −0.03 eV the Fermi level is inside r²SCAN's own valence band, whose holes may hold the barrier up", "the search could add or remove atoms at the chemical potentials given, as if from a reservoir, and the interface energy includes what that gained"]}, "run_times": ["structure search with the learned potential PET-MAD (93 atoms): 465 s on 16 vCPUs (AMD EPYC).", "r²SCAN relaxation of a contact's cell in our DFT code (93 atoms): 93 s on 16 vCPUs (AMD EPYC).", "r²SCAN single point of a contact's cell in our DFT code (93 atoms): 507 s on 16 vCPUs (Intel Xeon).", "r²SCAN single point of the bulk semiconductor in our DFT code (4 atoms): 6 s on 16 vCPUs (Intel Xeon).", "r²SCAN single points of the bulk references in our DFT code, 6 runs (2 to 16 atoms): 5 to 18 s each on 8 vCPUs (AMD EPYC, Intel Xeon).", "r²SCAN single points of the bulk references in our DFT code (2 atoms): 6 s on 16 vCPUs (AMD EPYC)."]}